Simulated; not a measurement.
{"formula": "HfTi4Bi", "space_group": "C2/m", "property": "relaxed structure and formation energy", "method": {"name": "r²SCAN", "program": "our DFT code", "known_error": "On alloys and other crystals with few anions or none in our tests, it missed measured formation enthalpies by 0.05 eV per atom and volumes by 1.5% on average. Its competing phases and elements may have used any of our builds. Put on one zero, their energies agreed within 0.13 meV per atom in nine of ten, but about one magnetic run in fifty ended in another state."}, "notes": ["A learned potential took the relaxation's first steps, and DFT finished it. No distortion of lower symmetry was looked for, except any that an order of spins or orbitals brings, so the crystal may be unstable against one.", "The values with spin–orbit coupling rest on a further run, with no atom moved and the spins started along c. All the others leave it out. In our tests on six compounds, our DFT code and VASP differed by 0.01 eV per atom on average in the coupling's effect on the formation energy.", "The hull is built from a list of measured and predicted phases of these elements, in the same method. Most of those were relaxed by a learned potential and then loosely by DFT, which in a few left the potential's cell as it was.", "In our tests the cohesive energies of 22 transition metals missed by 0.4 eV per atom on average, and a compound carries its elements' errors in proportion.", "Without spin–orbit coupling, which lowers free atoms of Tl, Pb, Bi and Po, the cohesive energy is too high.", "The states at the Fermi level are averaged over about 0.1 eV.", "A label such as Ti1 counts that element's sites, in the structure's order.", "The formation energy is relative to hcp Hf, ω-Ti (lower in r²SCAN than its usual form) and rhombohedral Bi.", "Our list of phases has no other structure of this formula, so none was compared.", "r²SCAN can give a metal moments that are too large, or that the real one lacks, and can choose the wrong order."], "caution": "Some of these results are doubtful; see the notes after them.", "values": {"formation_energy_eV_per_atom": -0.124, "energy_above_hull_meV_per_atom": 9, "cohesive_energy_eV_per_atom": 4.69, "band_gap_eV": 0.0, "states_at_fermi_level_per_eV_per_atom": 0.64, "unenhanced_sommerfeld_coefficient_mJ_per_K2_per_mol_of_atoms": 1.51, "density_g_per_cm3": 8.3, "volume_Å3_per_atom": 19.31, "magnetic_order": "antiferromagnetic", "kind_of_order_is_decided_in_this_method": true, "net_moment_μB_per_formula_unit": 0.0, "formation_energy_with_spin_orbit_eV_per_atom": -0.104, "band_gap_with_spin_orbit_eV": 0.0, "states_at_fermi_level_with_spin_orbit_per_eV_per_atom": 0.65, "dimensions_of_bonding": 3, "is_polar": false, "nearest_neighbours_Å": {"Ti–Ti": 2.82, "Hf–Ti": 2.97, "Ti–Bi": 3.0}, "neighbours": {"Hf": "10 Ti (8 at 2.97 and 2 at 3.14 Å), 2 Bi at 3.22 Å and 2 Hf at 3.74 Å", "Ti1": "7 Ti at 2.82 to 3.37 Å, 3 Hf (2 at 2.97 and 1 at 3.14 Å) and 2 Bi at 3.00 Å", "Ti2": "7 Ti at 2.87 to 3.37 Å, 2 Hf at 2.97 Å and 3 Bi (2 at 3.00 and 1 at 3.13 Å)", "Bi": "10 Ti (8 at 3.00 and 2 at 3.13 Å) and 2 Hf at 3.22 Å [cuboctahedron]"}, "shortest_distances_of_other_pairs_Å": {"Bi–Bi": 3.74}, "lowest_mixture_of_other_formulas": [{"formula": "Ti2Bi", "space_group": "I4/mmm", "share_of_atoms": 0.5, "formation_energy_eV_per_atom": -0.248, "structure_is_from": "the Materials Project"}, {"formula": "HfTi2", "space_group": "P6/mmm", "share_of_atoms": 0.5, "formation_energy_eV_per_atom": -0.017, "structure_is_from": "OQMD"}], "energy_above_that_mixture_meV_per_atom": 9}, "structure": {"cell": {"a": 10.162, "b": 3.741, "c": 6.431, "beta": 108.57}, "sites": [["Hf", "2a", 0, 0, 0], ["Ti", "4i", 0.3256, 0, 0.1569], ["Ti", "4i", 0.3248, 0, 0.6662], ["Bi", "2c", 0, 0, 0.5]], "relaxed_in": "r²SCAN", "before_relaxation": {"source": "a calculated one from the Alexandria database", "space_group": "C2/m", "cell": {"a": 10.044, "b": 3.802, "c": 6.356, "beta": 107.92}, "sites": [["Hf", "2a", 0, 0, 0], ["Ti", "4i", 0.323, 0, 0.1516], ["Ti", "4i", 0.3241, 0, 0.6702], ["Bi", "2c", 0, 0, 0.5]]}}, "notes_on_the_results": {"notes": ["In its magnetic order, a distortion strains the crystal by up to 0.5%, which is averaged out in the structure that is given."]}, "run_times": {"relaxation_and_ground_state": ["The learned potential PET-MAD, first guess at the structure, which DFT may not use (6 atoms): 11 s on 4 vCPUs (AMD EPYC).", "Our DFT code, r²SCAN single point, 2 runs (6 atoms): 7 s (72 k-points, spin-polarised) and 13 s (450 k-points, light settings) on 4 vCPUs (AMD EPYC).", "Our DFT code, r²SCAN single point, 29 runs (spin-polarised): from 9 s (6 atoms, 450 k-points, light settings) to 78 s (12 atoms, 432 k-points) on 16 vCPUs (AMD EPYC), summing to 12 min.", "Our DFT code, r²SCAN relaxation, 3 runs (spin-polarised): from 24 s (6 atoms, 400 k-points, 7 steps) to 81 s (12 atoms, 210 k-points, 6 steps) on 16 vCPUs (AMD EPYC), summing to 2.2 min.", "Our DFT code, r²SCAN single point, 4 runs (spin-polarised, light settings): from 22 s (12 atoms, 225 k-points) to 1.8 min (6 atoms, 450 k-points) on 16 vCPUs (AMD EPYC), summing to 4.7 min.", "Our DFT code, r²SCAN single point with band energies (12 atoms, 432 k-points, bands at 514 k-points, spin-polarised): 1.7 min on 16 vCPUs (AMD EPYC).", "Our DFT code, r²SCAN single point with density of states (12 atoms, 96 k-points, 768-point k-mesh for the density of states, spin-polarised): 36 s on 16 vCPUs (AMD EPYC).", "Our DFT code, r²SCAN+SOC single point with density of states (12 atoms, 96 k-points, 768-point k-mesh for the density of states): 2.6 min on 16 vCPUs (AMD EPYC).", "Together these used 6.5 vCPU-hours."]}}